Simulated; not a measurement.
{"formula": "MnRhAs2", "space_group": "Pmc2_1", "property": "surface energy and work function", "of": {"face": "(0 0 1)", "terminations": ["half a plane of As, with half a plane of MnRh at 1.66 Å, As at 2.83 Å, half a plane of As at 3.34 Å and MnRh at 4.50 Å beneath it as cut", "half a plane of As, with half a plane of MnRh at 1.67 Å, As at 2.83 Å, half a plane of As at 3.34 Å and MnRh at 4.50 Å beneath it as cut"]}, "method": {"name": "r²SCAN on a slab", "program": "dft"}, "notes": ["The cut isn't flat, but goes round some atoms.", "The cut breaks 13.4 Mn–As (2.53 to 2.61 Å), 13.4 Rh–As (2.54 to 2.61 Å), 4.5 Mn–Mn (2.88 Å) and 4.5 Rh–Rh (2.89 Å) bonds per nm², for the two new faces together.", "The slab's two sides differ, so its energy and stress are their means, and any pair of numbers is in the order of the terminations.", "The slab is bare and stoichiometric. A learned potential (PET-OMat) chose its cut and starting positions, from which r²SCAN relaxed it, with its middle held.", "The remaining notes are on the crystal's structure and ground state.", "r²SCAN can give a metal moments that are too large, or that the real one lacks, and can choose the wrong order."], "caution": "Some of these results are doubtful; see the notes after them.", "structure": {"cell": {"a": 3.623, "b": 6.198, "c": 5.664}, "sites": [["Mn", "2a", 0, 0.0422, 0], ["Rh", "2b", 0.5, 0.4526, 0.0107], ["As", "2a", 0, 0.3363, 0.2992], ["As", "2b", 0.5, 0.1674, 0.7104]], "relaxed_in": "r²SCAN", "starting_structure": "a calculated one from the Open Quantum Materials Database", "slab": {"atoms": 32, "thickness_A": 11.3, "surface_cell": {"a": 3.62, "b": 12.4, "gamma": 90.0}}}, "values": {"mean_surface_energy_J_per_m2": null, "work_function_eV": null}, "ground_state": {"method": "r²SCAN", "program": "dft", "energy_above_hull_meV_per_atom": 74, "magnetic_order": "antiferromagnetic"}, "notes_on_the_results": {"notes": ["The slab, or the cell that it's set against, may not have kept the crystal's state of spins and orbitals. So its figures are unreliable, and none is given as a value."], "on_the_method": {"known_error": "None applies, since it gives no value."}}, "run_times": {"this_property": ["The learned potential PET-OMat, first guess at the structure, which DFT may not use (16 atoms): 8 s on 4 vCPUs (AMD EPYC).", "The learned potential PET-OMat, screening and relaxations of candidate slabs, 3 runs (at most 96 atoms): from 42 s (1 face) to 3.6 min (13 faces) on 16 vCPUs (AMD EPYC), summing to 5.2 min.", "r²SCAN relaxation in a fixed cell, 4 runs (spin-polarised, cell with vacuum): from 79 s (32 atoms, 30 k-points, 5 steps) to 4.5 min (48 atoms, 30 k-points, 5 steps) on 16 vCPUs (Intel Xeon), summing to 11 min.", "r²SCAN single point, 7 runs (spin-polarised): from 69 s (16 atoms, 900 k-points) to 3.7 min (48 atoms, 60 k-points, cell with vacuum) on 16 vCPUs, summing to 16 min.", "Together these used 8.6 vCPU-hours.", "These runs were for 4 cuts of its faces together."]}}